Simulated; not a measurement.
{"formula": "SiP2", "space_group": "Pbam", "property": "point defect", "of": {"defect": "As on P's site", "site": ["P", "4h", 0.1109, 0.6145, 0.5]}, "method": {"name": "DD-RSH-CAM supercell at one k-point, with the atoms held where r²SCAN+rVV10 left them after a search in PBEsol, and corrected for its size", "program": "VASP 6.6.1, with our DFT code for the band gap and the permittivities, and pydefect 0.10.1 for the correction", "known_error": "This sort of defect wasn't checked systematically, but donors' levels deeper than 0.1 eV were 0.4 eV from measured ones on average, and anion vacancies' 0.2 eV."}, "notes": ["Charges from +2 to −2 were calculated, in a supercell of 72 atoms whose images lie 9.9 Å apart. There, at one mean-value k-point, away from Γ, VASP relaxed 15 defect structures with PBEsol, and then, with r²SCAN+rVV10, the best at each charge that the defect held. A relaxation stops, often at its first step in the second functional, once it is predicted to gain under 4 meV more in the first or 8 meV in the second, and that gain is counted. One that runs out of steps may have up to 50 meV left. The size correction (after Kumagai and Oba) uses a static permittivity of 7.4 to 10.9 by axis. Of three sites it is on the one that is lowest at a charge of 0, by 0.24 and 0.25 eV in PBEsol. Its other charges were started only there, and on another site its levels may differ. Of the four sites that P has, only three were calculated.", "An electron that might trap itself beside it wasn't sought. Only the nearest neighbours are listed, so longer bonds may be left out.", "The remaining notes are on the crystal's structure and ground state.", "The gap in r²SCAN+rVV10 is typically 20 to 30% too narrow, by our tests."], "structure": {"cell": {"a": 9.917, "b": 14.535, "c": 3.439}, "sites": [["Si", "4g", 0.093, 0.1505, 0], ["Si", "4h", 0.1895, 0.7661, 0.5], ["P", "4g", 0.1709, 0.2959, 0], ["P", "4g", 0.2277, 0.5529, 0], ["P", "4h", 0.0422, 0.8849, 0.5], ["P", "4h", 0.1109, 0.6145, 0.5]], "relaxed_in": "r²SCAN+rVV10", "starting_structure": "a calculated one from the Materials Project"}, "values": {"host_band_gap_eV": 1.95, "stable_charges": [0], "transition_levels": []}, "ground_state": {"method": "r²SCAN+rVV10", "program": "our DFT code", "energy_above_hull_meV_per_atom": 23, "magnetic_order": "none"}, "notes_on_the_results": {"notes": ["VASP then ran DD-RSH-CAM on one of the defect's structures and on the perfect cell, with the atoms held. Those are the states that were stable in r²SCAN or might become so, and the hybrid hasn't tested any other charge. The valence-band top is the perfect cell's highest level, moved by r²SCAN's step from its k-point to the true top, and the gap of 1.9 eV is DD-RSH-CAM's by our DFT code. DD-RSH-CAM's share of exact exchange falls from 100% at short range to 12% at long range, which is the inverse of the crystal's electronic permittivity, and is half way between at 0.4 Å.", "The defect is neutral at every Fermi level, with no level found in the gap. No positive state was found to be stable in the gap. No negative state was found to be stable in the gap.", "Counting from the valence-band top, the study from r²SCAN+rVV10's energies, in HSE06's gap of 1.9 eV, has no level in the gap.", "At a charge of 0, it has 2 P at 2.38 Å and 1 Si at 2.46 Å, where P had 2 P at 2.26 Å and 1 Si at 2.34 Å.", "The remaining notes are on the crystal's structure and ground state.", "The crystal lies 23 meV per atom above another structure of this formula, a measured one (COD 8104412) in space group Pa-3, whose strongest bonds, judged by their lengths, form a three-dimensional network."]}, "run_times": {"this_property": ["Our DFT code, r²SCAN DFPT permittivity and Born charges with their ground state (24 atoms, 60 k-points, further k-points of its own for the field's response): 94 s on 16 vCPUs (AMD EPYC).", "Our DFT code, RPA@r²SCAN dielectric matrix at one q-point with its ground state (24 atoms, 3 k-points, 2,068 empty bands, 150 eV screening cutoff): 2.1 min on 16 vCPUs (AMD EPYC).", "Our DFT code, DD-RSH-CAM single point (24 atoms, 32 k-points): 75 s on 32 vCPUs (AMD EPYC).", "Our DFT code, DD-RSH-CAM's screened stand-in single point with band energies (24 atoms, 32 k-points, bands at 4 k-points): 2.5 min on 32 vCPUs (Intel Xeon).", "Our DFT code, r²SCAN single point (24 atoms, 20 k-points): 10 s on 4 vCPUs (AMD EPYC).", "Our DFT code, r²SCAN single point (24 atoms, 84 k-points): 7 s on 16 vCPUs (AMD EPYC).", "Our DFT code, r²SCAN single point with band energies, 2 runs (24 atoms, 20 k-points): 8 s (bands at 24 k-points) and 10 s (bands at 43 k-points) on 16 vCPUs (AMD EPYC).", "Our DFT code, r²SCAN single point with band energies, 2 runs (24 atoms): 11 s (20 k-points, bands at 7 k-points) and 17 s (42 k-points, bands at 4 k-points) on 4 vCPUs.", "Our DFT code, HSE06 single point with band energies (24 atoms, 32 k-points, bands at 4 k-points): 3.3 min on 32 vCPUs (Intel Xeon).", "Our DFT code, r²SCAN DFPT Γ-point phonons, permittivity and Born charges with their ground state (24 atoms, 60 k-points, further k-points of its own for the field's response): 89 s on 16 vCPUs (AMD EPYC).", "pydefect, finite-size charge corrections, 11 runs: 2 s each on 4 vCPUs (AMD EPYC), summing to 22 s.", "Its runs, timed or not, include those on the perfect crystal, and the semilocal search for the defect's structures."]}}